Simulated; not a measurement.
{"formula": "Al2SnTe", "space_group": "I-42d", "property": "electric field gradients and quadrupole couplings", "method": {"name": "r²SCAN+rVV10", "program": "dft", "known_error": "In our tests on 74 crystals, 83 quadrupole couplings of various elements lay typically 10% from the measured ones, and within 25% four times in five, though small ones can be far off."}, "notes": ["The gradients are for atoms at rest. Vzz is the tensor's principal value of largest size. A coupling is the size of eQVzz/h, for the isotope's tabulated quadrupole moment Q (Stone, IAEA, INDC(NDS)-0833, 2021).", "Spin–orbit coupling is left out, which can move the gradients at and beside Sn and Te. In our tests it moved some heavy elements' by next to nothing, and Bi's in Bi₂Se₃ by over half.", "The remaining notes are on the crystal's structure and ground state.", "The gap in r²SCAN+rVV10 is typically 20 to 30% too narrow, by our tests.", "With spin–orbit coupling a gap in r²SCAN+rVV10 is usually too narrow, so it needn't be nearer the real one than the gap without."], "values": {"sites": {"Al": {"Vzz_1e21_V_per_m2": -4.25, "asymmetry": 0.51, "Vzz_axis": "at 33° to its shortest bond (to Sn)", "isotope": "27Al", "quadrupole_coupling_size_MHz": 15.1, "highest_NQR_line_MHz": 4.32}, "Sn": {"Vzz_1e21_V_per_m2": -0.78, "asymmetry": 0.0}, "Te": {"Vzz_1e21_V_per_m2": 0.93, "asymmetry": 0.0}}}, "structure": {"cell": {"a": 6.21, "c": 12.451}, "sites": [["Al", "8d", 0.2336, 0.25, 0.125], ["Sn", "4a", 0, 0, 0], ["Te", "4b", 0, 0, 0.5]], "relaxed_in": "r²SCAN+rVV10", "starting_structure": "a calculated one from the Alexandria database"}, "ground_state": {"method": "r²SCAN+rVV10", "program": "dft", "energy_above_hull_meV_per_atom": 82, "magnetic_order": "none"}, "notes_on_the_results": {"notes": ["By Löwdin's projections, Al's p orbital along the axis of Vzz holds 0.78 electrons, and the two across it 0.54 each on average. These counts move charge from anions to cations, so they compare only between sites with like neighbours, and to about 0.03 electron. In our tests such counts followed large changes of a gradient, but not always those of about 10%."]}, "run_times": {"this_property": ["r²SCAN+rVV10 single point with electric field gradients (8 atoms, 144 k-points): 18 s on 4 vCPUs (AMD EPYC).", "r²SCAN+rVV10 single point (8 atoms, 144 k-points): 23 s on 4 vCPUs (AMD EPYC).", "Together these used 2.7 vCPU-minutes."]}}